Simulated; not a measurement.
{"formula": "Sc2ZrMoO8", "space_group": "Cmmm", "property": "surface energy and band edges", "of": {"face": "(0 1 0)", "termination": "2 O, with Sc2ZrMoO4 at 1.29 Å beneath it as cut"}, "method": {"name": "r²SCAN on a slab, with HSE06 for the band edges that are marked so", "program": "dft", "known_error": "In our tests on ten faces, ionisation energies were on average 0.4 eV off in HSE06 and 0.8 in r²SCAN, and up to 1.1 and 1.7 too low (MgO), and seven faces' affinities 0.3 and 0.4 eV off on average, and up to 0.9 and 1.2; the surface energy is untested."}, "notes": ["The band edges are the crystal's own, and leave out the face's states in the gap.", "The cut breaks 9.5 Sc–O (2.14 Å) bonds per nm², for the two new faces together.", "The slab is bare and stoichiometric. A learned potential (PET-OMat) chose its cut and starting positions, from which r²SCAN relaxed it, with its middle held. A reconstruction may have been missed.", "The remaining notes are on the crystal's structure and ground state.", "The gap in r²SCAN is typically 20 to 30% too narrow, by our tests."], "structure": {"cell": {"a": 6.69, "b": 6.839, "c": 6.299}, "sites": [["Sc", "4k", 0, 0, 0.2482], ["Zr", "2b", 0.5, 0, 0], ["Mo", "2c", 0.5, 0, 0.5], ["O", "4g", 0.196, 0, 0], ["O", "4h", 0.2151, 0, 0.5], ["O", "8n", 0, 0.3121, 0.2718]], "relaxed_in": "r²SCAN", "starting_structure": "a calculated one from the Alexandria database", "slab": {"atoms": 60, "thickness_A": 17.1, "surface_cell": {"a": 6.3, "b": 6.69, "gamma": 90.0}}}, "values": {"surface_energy_J_per_m2": 0.53, "ionisation_energy_eV": 7.13, "electron_affinity_eV": 5.2, "ionisation_energy_hse06_eV": 7.84, "electron_affinity_hse06_eV": 4.92, "gap_at_face_eV": 1.8, "empty_surface_states_below_conduction_bottom_eV": 0.12, "tensile_surface_stress_averaged_over_directions_N_per_m": 0.9, "outer_atoms_move_out_from_slab_middle_A": {"O": 0.02}}, "ground_state": {"method": "r²SCAN", "program": "dft", "energy_above_hull_meV_per_atom": 76, "magnetic_order": "none"}, "run_times": {"this_property": ["The learned potential PET-OMat, first guess at the structure, which DFT may not use (12 atoms): 13 s on 4 vCPUs (AMD EPYC).", "The learned potential PET-OMat, screening and relaxations of candidate slabs, 3 runs (at most 128 atoms): from 2.3 min (1 face) to 8.6 min (13 faces) on 16 vCPUs (AMD EPYC), summing to 14 min.", "r²SCAN relaxation in a fixed cell, 6 runs (cell with vacuum): from 10 s (36 atoms, 9 k-points, 7 steps) to 48 s (48 atoms, 9 k-points, 10 steps) on 16 vCPUs, summing to 3.3 min.", "r²SCAN single point, 6 runs: from 6 s (12 atoms, 96 k-points) to 28 s (36 atoms, 12 k-points, cell with vacuum) on 4 vCPUs (AMD EPYC), summing to 92 s.", "r²SCAN single point, 6 runs (cell with vacuum): from 10 s (48 atoms, 12 k-points) to 64 s (72 atoms, 10 k-points) on 16 vCPUs, summing to 2.2 min.", "r²SCAN single point with band energies, 3 runs (cell with vacuum): from 34 s (72 atoms, 12 k-points, bands at 16 k-points) to 43 s (60 atoms, 12 k-points, bands at 16 k-points) on 16 vCPUs, summing to 1.9 min.", "r²SCAN single point with band energies, 2 runs (12 atoms, bands at 1 k-point): 10 s (54 k-points) and 11 s (64 k-points) on 4 vCPUs (Intel Xeon).", "HSE06 single point with band energies (12 atoms, 64 k-points, bands at 2 k-points): 18 s on 16 vCPUs (AMD EPYC).", "HSE06 single point, 3 runs (cell with vacuum): from 15 s (36 atoms, 4 k-points) to 68 s (48 atoms, 6 k-points) on 16 vCPUs (AMD EPYC), summing to 1.9 min.", "Together these used 6.6 vCPU-hours.", "These runs were for 3 cuts of its faces together."]}}